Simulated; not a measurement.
{"step": "NH3* + I* → NH2* + HI*", "face": "Ni(111)", "about": "Part of a network of reactions for the thermal atomic layer deposition of Ni on itself. The slab was cut from the crystal at rev-vdW-DF2's lattice (a = 3.497 Å), and is 6.1 Å thick, with its lowest 50% of atoms held. It's a magnet in rev-vdW-DF2, with up to 0.7 μB on an atom, and the learned potentials that proposed its structures take no spin. In rev-vdW-DF2's tests of this slab with Cl, CO and an adatom, a finer k-mesh than the energies' moved an energy of adsorption by up to 0.01 eV (0.8%), a wider cell (where the site was the same) by 0.007 eV (0.4%), and more held layers by 0.01 eV (0.6%), where the percentages are of those energies' mean size. r²SCAN+rVV10 makes the clean slab a stronger magnet than rev-vdW-DF2 does (0.81 μB an atom against 0.65), and can stand apart on it: counted from CH₄ and H₂, it puts a C atom 0.48 eV higher, against at most 0.13 on the pure metals without spin.", "method": "Plane-wave PAW DFT in our DFT code. rev-vdW-DF2 made the structures and vibrations, from starts that learned potentials proposed, and r²SCAN+rVV10, optB88-vdW and RPBE are single points on those structures. optB88-vdW is close kin to rev-vdW-DF2, so their agreement shows little, and RPBE has no dispersion, so it binds large fragments too weakly. A star marks what is adsorbed. Each fragment is alone in its cell on a clean face, where a film that grows is crowded and rough. Energies are electronic, with no zero-point energy unless they say so. The slab is Ni64, with its lowest 32 atoms held, in a cell of 0.85 nm² by 22.5 Å, with a dipole correction. Its k-mesh is 2×2 shifted for structures and 3×3 shifted for energies, which are extrapolated from a Gaussian smearing of 0.2 eV. Each energy had a search for lower electronic states. rev-vdW-DF2's also tested for a magnet, and the other methods have spin only where it found one. Reactants and products are each at their lowest found, and apart, from runs that aren't among those timed here.", "search": "The learned potential PET-MAD began 36 scans and 80 guesses with the bonds half made, and refined the lowest.", "known_errors": ["Against 9 binding energies of H, O and small molecules on Ru, Rh and Ir, derived from measurements, the mean absolute error was 0.33 eV (29% of the mean size) in rev-vdW-DF2, 0.49 (43%) in r²SCAN+rVV10, 0.33 (29%) in optB88-vdW and 0.29 (25%) in RPBE. In rev-vdW-DF2, all of them were too strong. RPBE's error is mostly that of NH₃ and two alkanes, which it binds too weakly or not at all. In rev-vdW-DF2, 7 differences between them of over 0.2 eV (0.61 on average) were 25% off, and 100% had the right sign. So rev-vdW-DF2 missed our pass mark (0.2 eV and 25%, with differences under 50% off and 85% right in sign). Trends between faces are barely tested. No measured case had a halogen, a precursor or a large ligand, or was on Mo or a compound.", "A random 162 steps were searched again on PET-MAD alone, about three times as hard and from another seed. In rev-vdW-DF2 its top was over 0.1 eV lower (about 14% of a typical barrier) in 24, and that much higher in 11. Only 10 of the lower ones were converged saddles that lead to the products, and those were at most 0.5 eV lower.", "As a test of the program alone, VASP made r²SCAN+rVV10 single points on the same structures for 1099 steps of smaller fragments without spin. Its barriers differed from our DFT code's by a mean 0.004 eV (0.6% of their mean size), and by at most 0.03."], "outcome": "Its barrier is unknown, which doesn't show that the step is slow. The search with the potential found no path from these reactants to these products.", "reaction_energy_eV": {"rev-vdW-DF2": 2.02, "r²SCAN+rVV10": 2.2, "optB88-vdW": 2.03, "RPBE": 2.11, "range": "0.18 eV, 9% of their mean size (0.18 eV without RPBE)", "signs": "agree"}, "run_times": ["a search for a fragment's poses with the learned potential PET-MAD (68 atoms): 80 s on 16 vCPUs (AMD EPYC).", "a search for a step's saddles with the learned potential PET-MAD (69 atoms): 1,570 s on 16 vCPUs (Intel Xeon)."]}